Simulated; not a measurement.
{"formula": "Na3WH8", "space_group": "I-42m", "property": "effective masses", "method": {"name": "r²SCAN without spin–orbit coupling or phonons, as the bare bands' conductivity masses, averaged over each edge's carriers at 300 K", "program": "The DFT code and BoltzTraP2 26.3.1"}, "notes": ["A carrier's mass is the harmonic mean over directions.", "The distance to the next band is the least at one k-point, among the states within 0.1 eV of the edge.", "The masses are averaged over magnetic domains.", "Spin–orbit coupling on its heavy atoms can change the masses markedly.", "The moments are held in their order, which a real crystal may have lost at 300 K. Another order, even of nearly the same energy, can halve or double a heavy mass.", "The remaining notes are on the crystal's structure and ground state.", "The crystal lies 6 meV per atom above another structure of this formula, one built by analogy with a form of K₃WH₈, in space group Cm.", "r²SCAN can choose the wrong magnetic order, or give one to a crystal that really has none."], "caution": "Some of these results are doubtful; see the notes after them.", "values": {"electron_mass_mₑ": 9.9, "electron_masses_by_direction_mₑ": {"in the ab plane": 14, "along c": 6.4}, "electron_density_of_states_mass_mₑ": 7.4, "effective_density_of_conduction_states_at_300_K_per_cm3": 5e+20, "distance_to_the_next_conduction_band_of_its_spin_eV": 1.93, "hole_mass_mₑ": 11, "hole_masses_by_direction_mₑ": {"in the ab plane": 10, "along c": 15}, "hole_density_of_states_mass_mₑ": 8.8, "effective_density_of_valence_states_at_300_K_per_cm3": 6.6e+20, "distance_to_the_next_valence_band_of_its_spin_eV": 1.8}, "structure": {"cell": {"a": 5.537, "c": 8.11}, "sites": [["Na", "2a", 0, 0, 0], ["Na", "4d", 0, 0.5, 0.25], ["W", "2b", 0, 0, 0.5], ["H", "8i", 0.1242, 0.1242, 0.3206], ["H", "8i", 0.2197, 0.2197, 0.5603]], "relaxed_in": "r²SCAN", "starting_structure": "a calculated one from the Alexandria database"}, "ground_state": {"method": "r²SCAN", "program": "dft", "energy_above_hull_meV_per_atom": 6, "magnetic_order": "antiferromagnetic"}, "notes_on_the_results": {"notes": ["The magnetic cell is twice as large as the crystal's primitive cell. That folds the bands, so the next band can be the same one, brought from another wavevector.", "The remaining notes are on the crystal's structure and ground state.", "Where a spin is spread over several atoms, as here, the gap in r²SCAN was typically about half of HSE06's in our tests."], "on_the_method": {"known_error": "We have no test on magnets or on bands as narrow as its electrons' and holes', whose masses depend strongly on the functional, and whose real carriers often hop as small polarons."}}, "run_times": {"this_property": ["r²SCAN single point with band energies, 4 runs (24 atoms, 216 k-points, spin-polarised): from 21 s (bands at 50 k-points) to 79 s (bands at 320 k-points) on 16 vCPUs (Intel Xeon), summing to 3.2 min.", "BoltzTraP2, band interpolation and Boltzmann transport (24 atoms, 4 bands, 283 irreducible k-points): 3 s on 4 vCPUs (AMD EPYC).", "Together these used 51 vCPU-minutes."]}}